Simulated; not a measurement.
{"formula": "Rb2NaReO4", "space_group": "I-4", "property": "electric field gradients and quadrupole couplings", "method": {"name": "r²SCAN", "program": "dft", "known_error": "In our tests on 74 crystals, 83 quadrupole couplings of various elements lay typically 10% from the measured ones, and within 25% four times in five, though small ones can be far off."}, "notes": ["The gradients are for atoms at rest. Vzz is the tensor's principal value of largest size. A coupling is the size of eQVzz/h, for the isotope's tabulated quadrupole moment Q (Stone, IAEA, INDC(NDS)-0833, 2021). A site's number counts its element's sites in the structure's order. The gradients are calculated with harder PAW data than usual, which can change the gradients at elements other than Re by about a tenth.", "Spin–orbit coupling is left out, which can move the gradients at and beside Re. In our tests it moved some heavy elements' by next to nothing, and Bi's in Bi₂Se₃ by over half.", "The remaining notes are on the crystal's structure and ground state.", "The gap in r²SCAN is typically 20 to 30% too narrow, by our tests."], "values": {"sites": {"Rb1": {"Vzz_1e21_V_per_m2": -0.49, "asymmetry": 0.0, "isotope": "87Rb", "quadrupole_coupling_size_MHz": 1.59, "highest_NQR_line_MHz": 0.797}, "Rb2": {"Vzz_1e21_V_per_m2": 4.34, "asymmetry": 0.0, "isotope": "87Rb", "quadrupole_coupling_size_MHz": 14.0, "highest_NQR_line_MHz": 7.01}, "Na": {"Vzz_1e21_V_per_m2": 0.09, "asymmetry": 0.0, "isotope": "23Na", "quadrupole_coupling_size_MHz": 0.226, "highest_NQR_line_MHz": 0.113}, "Re": {"Vzz_1e21_V_per_m2": 51.6, "asymmetry": 0.0, "Vzz_axis": "along c", "isotope": "187Re", "quadrupole_coupling_size_MHz": 2422, "highest_NQR_line_MHz": 727}, "O": {"Vzz_1e21_V_per_m2": 5.58, "asymmetry": 0.22, "isotope": "17O", "quadrupole_coupling_size_MHz": 3.45, "highest_NQR_line_MHz": 1.03}}}, "structure": {"cell": {"a": 6.268, "c": 7.555}, "sites": [["Rb", "2a", 0, 0, 0], ["Rb", "2c", 0, 0.5, 0.25], ["Na", "2b", 0, 0, 0.5], ["Re", "2d", 0, 0.5, 0.75], ["O", "8g", 0.145, 0.2633, 0.6808]], "relaxed_in": "r²SCAN", "starting_structure": "a calculated one from the Alexandria database"}, "ground_state": {"method": "r²SCAN", "program": "dft", "energy_above_hull_meV_per_atom": 36, "magnetic_order": "none"}, "notes_on_the_results": {"notes": ["By Löwdin's projections, Re's d orbitals hold 4.89 electrons, and dxy + dx²−y² − (dxz + dyz)/2 − dz² is −0.73, with z along the axis of Vzz. These counts move charge from anions to cations, so they compare only between sites with like neighbours, and to about 0.03 electron. A positive imbalance makes Vzz more positive, but uneven p orbitals, which aren't counted, often outweigh it."]}, "run_times": {"this_property": ["r²SCAN single point with electric field gradients (8 atoms, 288 k-points, 800 eV cutoff): 29 s on 4 vCPUs (Intel Xeon).", "r²SCAN single point (8 atoms, 288 k-points): 28 s on 4 vCPUs (Intel Xeon).", "Together these used 3.8 vCPU-minutes."]}}